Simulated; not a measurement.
{"material": "amorphous SiO₂/largely crystalline HfO₂ with an oxide layer of 50% Po and 50% Ti", "family": "dipole layers between amorphous silica and largely crystalline hafnia", "design": {"dopant": "Po", "codopant": "Ti", "share": 50}, "added_cations_1e14_per_cm2": {"Po": 3.63, "Ti": 3.63}, "method": "Learned potentials made this structure. NEP89 quenched the two films, and PET-MAD relaxed them, and then, with every mass set to 25 u, melted the middle of the stack at 5000 K, held it at 3200 K for 4.5 ps, cooled it to 1400 K in 9 ps and then to 100 K, and relaxed it. r²SCAN at 500 eV (PAW, Γ point, dipole correction) then relaxed it for up to 12 steps, towards 0.12 eV/Å. Atoms tagged 0 stayed where the potentials put them, and those tagged 2 moved as one body. The undoped stacks' and crystalline oxides' values were calculated beforehand in the DFT code, with the same PAW files. A threshold shift is the vacuum step of a blank, which is the same stack with a layer of HfO₂, less this stack's.", "check_against_measurements": "This method missed its check: for six elements, differences between mean shifts were 0.32 V off, where 0.25 was allowed and predicting no change gives 0.44. That supports a large change's direction, and not its size. The other quantities are unchecked. No measured shift was compared for Po. Measured with Ti alone, in other stacks: about +0.25 V for 1 nm of its oxide (Maeng et al., Applied Physics Letters 96, 082905, 2010).", "limits": "There is no silicon channel, gate metal or fixed charge, and the layer was put at the interface by hand. The potentials have no explicit long-range electrostatics. PET-MAD's energies favour large dipoles more than r²SCAN's do, so it probably exaggerates differences between layers. The slab's free faces can set its gap. The melt's height is fixed by an assumed volume for each oxide, which the added thickness mostly repeats.", "note": "This is one small glass. Its step scatters from glass to glass by 0.6 to 1.2 V, depending on the layer, so only the mean of many is a prediction. A state's shares are as the DFT code divides it among the atoms, and another division would give other shares.", "zero_of_the_shifts": "The blank only adds HfO₂ to HfO₂, which should shift nothing, yet its vacuum step lies 0.26 ± 0.05 V from that of the stack with no layer, for an unknown cause. So the zero of these shifts is unsure by about that much, and those from the blank were mostly more negative than the measured ones.", "threshold_shift_of_all_cells_V": {"mean": -0.823, "standard_error": 0.069, "cells": 125, "mean_from_the_stack_with_no_layer": -0.55}, "left_out_of_the_mean_because": "the gap was under 0.2 eV", "r2SCAN": {"vacuum_step_hafnia_less_silica_eV": -1.553, "slab_gap_eV": 0.063, "highest_filled_state_shares": {"O": 0.37, "Si": 0.01, "Hf": 0.01, "Ti": 0.04, "Po": 0.58}, "lowest_empty_state_shares": {"O": 0.4, "Si": 0.01, "Hf": 0.01, "Ti": 0.04, "Po": 0.55}, "threshold_shift_V": -0.074, "largest_force_left_eV_per_angstrom": 0.302, "dopants": {"Po": {"effective_coordination_number": 3.68, "oxygen_bond_angstrom": 2.126, "share_of_its_oxygens_on_Si": 0.21, "share_of_its_oxygens_on_Hf": 0.57}, "Ti": {"effective_coordination_number": 3.97, "oxygen_bond_angstrom": 1.845, "share_of_its_oxygens_on_Si": 0.44, "share_of_its_oxygens_on_Hf": 0.38}}, "Si_O_Si_bridges": 41, "oxygens_on_one_Si": 13, "O_O_bonds": 1}, "structure_from_the_learned_potentials": {"cell_angstrom": [10.5, 10.5, 29.0], "elements": "O O O Si O Si Si Si O O O O O O Si O Si Si O O O O O O Si O Si O O Si Si Si O Si O O O Si Si O O O O O O O O Si O O O Si O Si O O O O O O Si O Si O Si O Si O Si O Si O O O O O O O Hf O O O O O O Hf Hf Hf O Hf O Hf O O Hf O O O O O O O O O O Hf O O Hf O O O O Hf O Hf Hf O O O O Hf O Hf O O Hf O O O Hf Hf O O Hf Hf Hf Hf O Hf Hf O O Hf O Ti O O O Ti Po O Po Po O O O O O O O O O Ti Ti Po O O", "tags": "101000111111111001111000110001010101111100111011101011100000001001110000112112112122122211111222121211211222112211112222212112211111212222212221111111111111111111111111", "positions_angstrom": [[1.412, 6.115, 11.673], [4.009, 0.845, 5.634], [6.038, 7.191, 13.674], [4.506, 9.771, 5.749], [3.148, 3.468, 6.101], [2.521, 4.906, 6.698], [3.902, 5.467, 9.56], [9.029, 2.964, 9.127], [5.272, 9.353, 12.24], [7.796, 3.084, 10.209], [7.794, 8.808, 12.375], [10.359, 8.946, 12.283], [3.264, 4.533, 10.687], [4.755, 1.736, 13.778], [5.831, 2.923, 14.039], [4.399, 2.02, 7.994], [7.486, 9.611, 5.94], [4.011, 1.888, 9.592], [2.398, 9.099, 12.135], [5.144, 2.778, 10.34], [9.047, 6.573, 11.831], [7.993, 0.663, 5.799], [10.472, 0.589, 6.183], [8.596, 8.468, 5.526], [6.432, 8.669, 13.189], [6.788, 5.554, 6.901], [9.773, 7.464, 6.082], [3.448, 8.718, 5.038], [9.188, 4.302, 8.211], [5.534, 10.364, 10.982], [3.411, 1.947, 6.696], [6.541, 2.579, 11.108], [0.634, 7.739, 5.192], [1.075, 10.0, 12.482], [2.069, 1.305, 7.354], [3.668, 6.047, 15.537], [5.758, 4.991, 17.099], [9.094, 8.178, 11.632], [2.198, 4.719, 11.883], [6.946, 2.66, 15.165], [2.666, 6.396, 5.99], [0.243, 10.16, 8.579], [9.108, 8.526, 10.034], [4.152, 0.462, 10.389], [2.938, 4.907, 13.277], [9.349, 5.873, 6.009], [6.151, 9.62, 9.727], [3.332, 4.642, 14.788], [1.154, 8.052, 9.699], [8.902, 1.745, 8.077], [2.452, 2.225, 9.824], [9.834, 4.478, 6.722], [3.626, 6.963, 10.149], [1.155, 2.206, 10.789], [10.356, 2.673, 9.98], [1.863, 9.152, 6.878], [10.144, 7.732, 7.658], [6.03, 9.548, 5.167], [9.42, 3.087, 5.917], [0.948, 4.583, 6.871], [9.185, 1.55, 6.477], [3.348, 5.159, 8.055], [6.134, 5.984, 8.19], [7.209, 9.273, 7.503], [2.166, 7.961, 5.763], [6.518, 3.332, 12.586], [10.337, 8.636, 8.973], [1.341, 3.365, 11.914], [1.078, 0.036, 7.239], [4.611, 9.432, 7.346], [5.838, 8.989, 8.301], [5.655, 7.423, 8.689], [0.551, 0.773, 20.23], [8.151, 5.355, 18.065], [1.77, 4.244, 23.91], [0.721, 9.928, 17.982], [3.126, 0.696, 20.017], [4.209, 0.735, 23.96], [9.872, 0.906, 18.271], [0.642, 2.581, 18.384], [1.806, 2.497, 21.953], [2.623, 9.717, 16.03], [1.769, 0.744, 23.906], [7.022, 7.738, 23.911], [8.465, 4.183, 20.219], [5.647, 4.238, 22.437], [0.399, 4.24, 22.435], [8.315, 5.987, 23.535], [3.145, 4.19, 20.054], [7.341, 2.428, 19.846], [8.297, 7.892, 18.789], [1.901, 5.88, 19.814], [8.576, 2.613, 18.137], [4.212, 4.237, 23.961], [5.647, 0.736, 22.438], [9.46, 0.74, 23.962], [6.611, 0.99, 11.45], [1.808, 9.488, 21.952], [9.963, 6.386, 14.433], [9.463, 4.239, 23.96], [1.213, 7.764, 20.211], [3.568, 2.422, 18.276], [9.778, 2.492, 22.145], [5.862, 0.794, 20.243], [6.374, 9.696, 14.512], [8.313, 9.486, 23.536], [9.783, 9.492, 22.147], [4.53, 2.486, 22.147], [7.273, 9.331, 19.906], [10.336, 8.621, 15.752], [7.057, 5.989, 21.951], [9.781, 5.989, 22.141], [10.143, 3.494, 14.018], [4.6, 4.167, 18.62], [6.067, 7.65, 20.291], [7.43, 3.753, 16.779], [8.312, 2.489, 23.537], [4.532, 9.486, 22.144], [7.058, 9.483, 21.954], [7.022, 4.241, 23.907], [1.771, 7.737, 23.904], [4.615, 0.623, 18.594], [1.808, 5.985, 21.948], [9.896, 4.247, 18.703], [0.668, 4.238, 20.341], [4.532, 5.986, 22.144], [0.396, 0.742, 22.437], [9.729, 4.111, 16.523], [3.453, 9.231, 18.587], [5.902, 4.413, 20.154], [1.766, 9.645, 19.765], [2.064, 2.462, 19.834], [9.463, 7.737, 23.957], [6.102, 2.642, 18.216], [0.399, 7.738, 22.432], [5.65, 7.736, 22.437], [3.063, 5.986, 23.533], [3.062, 2.488, 23.536], [4.212, 7.736, 23.961], [7.363, 6.045, 19.882], [3.063, 9.485, 23.535], [7.055, 2.487, 21.954], [7.019, 0.737, 23.907], [5.792, 6.375, 15.511], [2.23, 3.723, 15.529], [0.813, 10.1, 15.793], [0.096, 1.337, 16.148], [8.41, 0.603, 19.727], [4.941, 4.194, 14.627], [0.416, 3.121, 15.567], [4.271, 10.419, 14.68], [8.358, 10.432, 16.976], [3.087, 7.733, 17.117], [9.331, 6.885, 16.381], [0.941, 0.774, 11.495], [1.155, 0.025, 14.006], [5.494, 5.121, 9.39], [7.635, 5.316, 15.253], [8.74, 7.653, 20.192], [4.94, 8.069, 16.368], [0.617, 5.808, 18.286], [3.556, 6.138, 18.533], [6.171, 9.688, 18.273], [6.88, 9.647, 16.547], [2.2, 7.631, 11.027], [8.855, 5.096, 13.36], [5.145, 0.426, 16.434], [7.412, 7.79, 16.178]]}, "structure_after_r2SCAN": {"cell_angstrom": [10.5, 10.5, 29.0], "elements": "O O O Si O Si Si Si O O O O O O Si O Si Si O O O O O O Si O Si O O Si Si Si O Si O O O Si Si O O O O O O O O Si O O O Si O Si O O O O O O Si O Si O Si O Si O Si O Si O O O O O O O Hf O O O O O O Hf Hf Hf O Hf O Hf O O Hf O O O O O O O O O O Hf O O Hf O O O O Hf O Hf Hf O O O O Hf O Hf O O Hf O O O Hf Hf O O Hf Hf Hf Hf O Hf Hf O O Hf O Ti O O O Ti Po O Po Po O O O O O O O O O Ti Ti Po O O", "tags": "101000111111111001111000110001010101111100111011101011100000001001110000112112112122122211111222121211211222112211112222212112211111212222212221111111111111111111111111", "positions_angstrom": [[1.336, 5.973, 11.748], [4.009, 0.845, 5.634], [6.123, 7.381, 13.783], [4.506, 9.771, 5.749], [3.148, 3.468, 6.101], [2.521, 4.906, 6.698], [3.859, 5.473, 9.573], [9.046, 2.964, 9.121], [5.344, 9.472, 12.308], [7.809, 3.13, 10.157], [7.827, 8.922, 12.379], [10.41, 8.817, 12.197], [3.219, 4.49, 10.653], [4.969, 1.92, 13.687], [6.016, 3.08, 13.982], [4.399, 2.02, 7.994], [7.486, 9.611, 5.94], [4.038, 1.894, 9.604], [2.404, 9.045, 12.106], [5.153, 2.812, 10.352], [8.905, 6.622, 11.724], [7.993, 0.663, 5.799], [10.472, 0.589, 6.183], [8.596, 8.468, 5.526], [6.501, 8.884, 13.317], [6.821, 5.506, 6.987], [9.773, 7.464, 6.082], [3.448, 8.718, 5.038], [9.188, 4.302, 8.211], [5.58, 10.391, 11.009], [3.411, 1.947, 6.696], [6.579, 2.629, 11.089], [0.634, 7.739, 5.192], [1.07, 9.93, 12.446], [2.069, 1.305, 7.354], [3.789, 6.181, 15.465], [5.856, 5.005, 17.13], [9.025, 8.226, 11.581], [2.23, 4.625, 11.912], [7.11, 2.823, 15.14], [2.666, 6.396, 5.99], [0.243, 10.16, 8.579], [9.044, 8.612, 9.988], [4.192, 0.483, 10.402], [3.044, 4.846, 13.258], [9.349, 5.873, 6.009], [6.134, 9.617, 9.728], [3.51, 4.737, 14.778], [1.07, 7.98, 9.722], [8.902, 1.745, 8.077], [2.459, 2.181, 9.805], [9.834, 4.478, 6.722], [3.53, 6.943, 10.182], [1.169, 2.138, 10.773], [10.369, 2.667, 9.991], [1.863, 9.152, 6.878], [10.144, 7.732, 7.658], [6.03, 9.548, 5.167], [9.42, 3.087, 5.917], [0.948, 4.583, 6.871], [9.185, 1.55, 6.477], [3.348, 5.159, 8.055], [6.134, 5.969, 8.247], [7.209, 9.273, 7.503], [2.166, 7.961, 5.763], [6.699, 3.453, 12.518], [10.305, 8.646, 8.973], [1.408, 3.244, 11.943], [1.078, 0.036, 7.239], [4.611, 9.432, 7.346], [5.838, 8.989, 8.301], [5.655, 7.423, 8.689], [0.757, 0.853, 20.299], [8.313, 5.424, 18.1], [1.994, 4.312, 23.959], [0.826, 9.951, 18.058], [3.311, 0.751, 20.059], [4.433, 0.803, 24.009], [10.018, 0.953, 18.24], [0.809, 2.634, 18.41], [2.029, 2.566, 22.002], [2.587, 9.5, 15.96], [1.993, 0.812, 23.955], [7.246, 7.807, 23.96], [8.652, 4.251, 20.258], [5.871, 4.306, 22.486], [0.622, 4.309, 22.483], [8.539, 6.056, 23.583], [3.319, 4.229, 20.148], [7.529, 2.486, 19.881], [8.474, 7.933, 18.878], [2.085, 5.932, 19.852], [8.731, 2.692, 18.164], [4.436, 4.305, 24.01], [5.87, 0.805, 22.486], [9.684, 0.808, 24.011], [6.671, 1.042, 11.376], [2.031, 9.557, 22.001], [10.1, 6.4, 14.34], [9.686, 4.307, 24.009], [1.423, 7.824, 20.272], [3.715, 2.495, 18.332], [10.002, 2.56, 22.193], [6.072, 0.853, 20.316], [6.685, 9.844, 14.613], [8.537, 9.555, 23.585], [10.007, 9.56, 22.196], [4.754, 2.555, 22.196], [7.444, 9.416, 19.925], [10.369, 8.576, 15.819], [7.281, 6.058, 22.0], [10.005, 6.058, 22.19], [10.459, 3.459, 14.131], [4.746, 4.233, 18.687], [6.249, 7.721, 20.356], [7.55, 3.827, 16.8], [8.536, 2.557, 23.586], [4.756, 9.554, 22.193], [7.282, 9.552, 22.002], [7.245, 4.309, 23.956], [1.995, 7.806, 23.953], [4.808, 0.685, 18.621], [2.032, 6.054, 21.997], [10.08, 4.305, 18.734], [0.848, 4.287, 20.389], [4.756, 6.055, 22.193], [0.62, 0.811, 22.486], [9.925, 4.194, 16.562], [3.574, 9.311, 18.572], [6.088, 4.493, 20.208], [1.932, 9.714, 19.785], [2.24, 2.506, 19.867], [9.687, 7.805, 24.006], [6.253, 2.685, 18.302], [0.623, 7.806, 22.481], [5.874, 7.804, 22.486], [3.287, 6.054, 23.582], [3.286, 2.557, 23.584], [4.436, 7.804, 24.01], [7.534, 6.127, 19.914], [3.287, 9.554, 23.584], [7.279, 2.556, 22.003], [7.243, 0.806, 23.956], [5.946, 6.485, 15.535], [2.472, 3.82, 15.613], [0.833, 10.028, 15.768], [0.282, 1.348, 16.204], [8.605, 0.666, 19.75], [5.146, 4.38, 14.576], [0.656, 3.144, 15.676], [4.002, 10.962, 14.874], [8.499, 10.519, 16.976], [3.25, 7.78, 17.142], [9.351, 6.749, 16.277], [0.926, 0.689, 11.433], [1.079, -0.044, 13.96], [5.457, 5.15, 9.45], [7.798, 5.449, 15.414], [8.913, 7.72, 20.282], [5.117, 8.056, 16.566], [0.791, 5.863, 18.341], [3.718, 6.161, 18.601], [6.344, 9.774, 18.318], [6.999, 9.73, 16.489], [2.082, 7.555, 11.087], [9.332, 5.074, 13.066], [5.214, 0.506, 16.54], [7.548, 7.851, 16.274]]}, "run_times": ["melt and quench of 2 cells with the learned potential PET-MAD, 64 runs (168 atoms): 2,137 to 4,847 s each on 4 vCPUs (AMD EPYC, Intel Xeon).", "r²SCAN relaxation, 127 runs (168 atoms): 443 to 2,405 s each on 16 vCPUs (AMD EPYC, Intel Xeon).", "HSE06 single point, 4 runs (168 atoms): 873 to 1,854 s each on 16 vCPUs (AMD EPYC, Intel Xeon)."]}